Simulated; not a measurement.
{"formula": "Y3P2Se", "space_group": "Immm", "property": "Bader charges", "method": {"name": "r²SCAN, with Bader's analysis of the density", "program": "our DFT code", "known_error": "In our tests on over 100 crystals, our DFT code's and VASP's mean charges of an element differed by 0.01 e in the median, and by about 0.3 e at most, in perchlorates, where our DFT code's match a calculation with all the electrons."}, "notes": ["A Bader charge is not an oxidation state: in a salt it's usually smaller, and in an alloy it also counts how the atoms share the space.", "Our own script averages the atoms' charges, and gives any maximum of the density on a bond between two like atoms of a non-metal or metalloid to those atoms.", "Electrons between the atoms, as in an electride, count as an atom's unless the density has a maximum there."], "structure": {"cell": {"a": 4.025, "b": 5.699, "c": 12.135}, "sites": [["Y", "2a", 0, 0, 0], ["Y", "4i", 0, 0, 0.3231], ["P", "4j", 0.5, 0, 0.1643], ["Se", "2d", 0.5, 0, 0.5]], "relaxed_in": "r²SCAN", "starting_structure": "a calculated one from the Open Quantum Materials Database"}, "values": {"mean_charges_e": {"Y": 1.82, "P": -1.98, "Se": -1.5}, "mean_basin_volumes_Å3": {"Y": 15.3, "P": 31.1, "Se": 31.1}}, "ground_state": {"method": "r²SCAN", "program": "our DFT code", "energy_above_hull_meV_per_atom": 0, "magnetic_order": "none"}, "run_times": {"this_property": ["Our DFT code, r²SCAN single point with Bader charges (6 atoms, 576 k-points): 14 s on 4 vCPUs (AMD EPYC)."]}}